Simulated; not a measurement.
{"material": "amorphous Si₇₁C₂₃O₆ at 2.424 g/cm³", "nominal_atomic_percent": {"C": 23.0, "O": 6.0, "Si": 71.0}, "how_its_cells_were_made": "Learned potentials (NEPs) cooled 6 melts of about 100 atoms (starting temperature 3100 to 3600 K) at 6.8 to 120 K/ps, at the stated density. Of several coolings of each, the amorphous one of lowest energy was annealed by the learned potential PET-MAD. The amorphous ones were 6 from the NEP fitted to PBEsol. VASP, in r²SCAN+rVV10 without spin, then relaxed each glass's atoms at 0 K. Springs hindered gas molecules from forming while it was hot, and O from bonding to C or H. The density is an input. So fast a quench leaves far more dangling bonds than a real film has, and the composition may really crystallise or unmix.", "cells": 6, "density": {"method": "It's an input.", "g_per_cm3": 2.42}, "pressure": {"method": "The static pressure at that density, in r²SCAN+rVV10 by our DFT code.", "known_error": "It was within 1.5 GPa of VASP's in 19 films. It depends on the quench, and isn't a prediction of a deposited film's stress.", "gpa": -4.1}, "thermal_conductivity": {"method": "Calculated by the harmonic theory of Allen and Feldman, in r²SCAN+rVV10 without spin, by our plane-wave PAW DFT code. That relaxed each cell's atoms again at its volume, to 0.003 eV/Å, and found its force constants by perturbation theory, at 500 eV and the k-point (¼, ¼, ¼). They were interpolated to 4×4×4 wavevectors. The long-ranged forces of the Born charges are left out in every cell, where the filled and empty levels at that k-point, which may be a defect's, lie within 0.5 eV, and the levels there are smeared by 0.05 eV. A mode's diffusivity sums its couplings to the others by the heat flux, and we gave that sum's delta function a Gaussian's standard deviation of 1.3 meV, which is four spacings of the lower half of the modes. The modes have Bose–Einstein statistics, and the structure is frozen at every temperature. Anharmonicity, the long free paths of sound waves, any electrons' heat and a film's interfaces are left out.", "known_error": "It failed its check, and can read far too low. For 17 films of silicon nitride, silicon and carbon at room temperature, it gave a median 0.7 of the measured value, and 0.4 to 1.0 for eight in ten. It told them apart no better than one constant does. Hydrogenated silicon came out at a third of the measured value, and a bulk diamond-like carbon at under a tenth. Three carbon films read 0.8 to 1.5 at room temperature, and 0.4 to 0.9 at 100 K.", "numerical_tests": "In tests on ten networks' cells, more k-points moved the value at 300 K by 1% or less, and the Born charges' forces by up to 3%. Twice the atoms raised silicon's by 11%. VASP's force constants, with our own sum, agreed within about 1% in one cell.", "cautions": ["Some of these results are doubtful; see the notes after them."], "at_300_k_w_per_m_k": 0.759, "its_standard_error_over_the_cells": 0.01, "by_cell_at_300_k_w_per_m_k": {"1": 0.781, "2": 0.744, "3": 0.72, "4": 0.739, "5": 0.774, "6": 0.796}, "thermal_diffusivity_at_300_k_mm2_per_s": 0.421, "by_temperature_w_per_m_k": {"100 K": 0.398, "150 K": 0.56, "200 K": 0.659, "250 K": 0.72, "300 K": 0.759, "400 K": 0.804, "500 K": 0.827, "600 K": 0.84}, "notes_on_the_results": {"cautions": ["In every cell, halving or doubling the Gaussian changes the value at 100 K by 14 to 18%."]}}, "minimum_thermal_conductivity": {"method": "Cahill and Pohl's formula, for comparison, with the speeds of sound from Voigt's averages of VASP's r²SCAN+rVV10 elastic constants. For those a learned potential proposed how the ions follow a strain.", "known_error": "For 17 films, the value at 300 K was a median 0.75 of the measured one, and 0.55 to 1.5 for eight in ten. It told them apart no better than one constant does.", "longitudinal_and_transverse_speeds_km_per_s": [8.12, 5.0], "at_300_k_w_per_m_k": 1.2, "at_high_temperature_w_per_m_k": 1.6}, "thermodynamics": {"method": "Our harmonic sums over the same r²SCAN+rVV10 modes of our DFT code, at constant volume.", "known_error": "They weren't checked against measurements. They leave out anharmonicity, expansion, the glass transition and the configurational entropy.", "heat_capacity_j_per_g_k": {"100 K": 0.245, "150 K": 0.419, "200 K": 0.558, "250 K": 0.664, "300 K": 0.744, "400 K": 0.849, "500 K": 0.911, "600 K": 0.95}, "vibrational_entropy_at_300_k_j_per_k_and_mole_of_atoms": 15.6, "zero_point_energy_mev_per_atom": 79.2}, "vibrations": {"method": "Our sums over the same harmonic r²SCAN+rVV10 modes and Allen–Feldman diffusivities of our DFT code, with the cells pooled. A participation ratio is 1 where all atoms share a mode's energy equally.", "known_error": "They weren't checked against measurements. In four cells of various glasses, VASP's wavenumbers agreed within about 5 cm⁻¹ (root mean square). So small a cell describes the lowest band poorly, and overstates a localised mode's participation ratio.", "columns": ["per cent of the modes", "their mean diffusivity in mm²/s", "per cent of the conductivity at 300 K", "their mean participation ratio at Γ"], "by_wavenumber_per_cm": {"0 to 50": [0.2, 5.716, 3.5, null], "50 to 100": [1.9, 1.875, 11.5, 0.22], "100 to 150": [6.0, 0.731, 14.4, 0.35], "150 to 200": [9.6, 0.568, 17.3, 0.41], "200 to 250": [9.1, 0.523, 14.5, 0.44], "250 to 300": [8.6, 0.465, 11.7, 0.45], "300 to 350": [8.7, 0.41, 9.8, 0.45], "350 to 400": [8.8, 0.335, 7.7, 0.41], "400 to 450": [8.2, 0.234, 4.7, 0.34], "450 to 500": [7.5, 0.159, 2.7, 0.29], "500 to 550": [4.5, 0.096, 0.9, 0.21], "550 to 600": [2.6, 0.037, 0.2, 0.1], "600 to 650": [3.6, 0.036, 0.2, 0.08], "650 to 700": [4.1, 0.042, 0.3, 0.1], "700 to 750": [4.4, 0.044, 0.3, 0.11], "750 to 800": [4.0, 0.041, 0.2, 0.09], "800 to 850": [3.0, 0.035, 0.1, 0.08], "850 to 900": [2.3, 0.03, 0.1, 0.06], "900 to 950": [1.6, 0.022, 0.0, 0.04], "950 to 1000": [0.9, 0.009, 0.0, 0.03], "1000 to 1050": [0.4, 0.005, 0.0, 0.02]}}, "run_times": ["r²SCAN+rVV10 relaxation, perturbation theory and Allen–Feldman sums in our DFT code, 6 runs (100 atoms): 562 to 647 s each on 16 vCPUs (AMD EPYC)."]}